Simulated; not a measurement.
{"formula": "Sc7Ga2Te2", "space_group": "Imm2", "property": "vacancy", "of": {"defect": "Sc vacancy", "site": ["Sc", "4d", 0, 0.1316, 0.4001], "charge": 0}, "method": {"name": "r²SCAN supercell, relaxed in a fixed cell", "program": "dft", "known_error": "In 25 pure metals the vacancy's energy was 0.3 eV from the measured one on average and up to 1.1 eV off; no alloy or metallic compound was checked, and of magnetic compounds only two oxides, whose O vacancies were 0.3 and 0.9 eV too high."}, "notes": ["It is in an antiferromagnetic supercell of 66 atoms that repeats every 10.2 Å.", "In the compound the chemical potential of Sc is at most its element's, and wherever it is lower, the vacancy costs less by as much.", "An element's sites are numbered in the order in which the structure lists them.", "The values leave out spin–orbit coupling."], "caution": "The crystal's structure or ground state is in some doubt; see the notes after the results.", "values": {"formation_energy_with_its_atom_put_in_its_element_eV": 1.58, "the_same_with_no_atom_moved_eV": 1.73, "element_as": "hcp Sc (space group P6_3/mmc, ferromagnetic in r²SCAN, unlike the real metal; the moments lower that metal by about 40 meV per Sc atom)", "change_of_net_moment_muB": 2.3}, "structure": {"cell": {"a": 4.068, "b": 13.849, "c": 8.897}, "sites": [["Sc", "2a", 0, 0, 0], ["Sc", "4d", 0, 0.1316, 0.4001], ["Sc", "4d", 0, 0.315, 0.6136], ["Sc", "4d", 0, 0.3531, 0.2472], ["Ga", "4d", 0, 0.2314, 0.9227], ["Te", "2a", 0, 0, 0.6576], ["Te", "2b", 0, 0.5, 0.7593]], "relaxed_in": "r²SCAN", "starting_structure": "a calculated one from the Alexandria database"}, "ground_state": {"method": "r²SCAN", "program": "dft", "energy_above_hull_meV_per_atom": 18, "magnetic_order": "antiferromagnetic"}, "notes_on_the_results": {"notes": ["Of the sites that DFT relaxed, the cheapest is Sc2.", "Relaxing moves the nearest atoms: 2 Ga by 0.03 Å outwards; 3 Te by between 0.13 Å inwards and 0.03 Å outwards; 3 Sc by 0.07 Å inwards on average.", "A learned potential (PET-OMat) gave DFT its first guesses, and found no other low minimum by pushing the atoms around this vacancy. Also relaxed: another Sc2, 0.01 eV higher (its largest move is Te's 0.16 Å); Sc3, 0.04 eV higher (its largest move is Ga's 0.20 Å); another Sc3, 0.05 eV higher (its largest move is Ga's 0.21 Å); Sc1, 0.08 eV higher; Sc4, 0.60 eV higher; another Sc4, 0.61 eV higher. Part of that comparison is only on the relaxation's coarser k-points.", "The remaining notes are on the crystal's structure and ground state.", "DFT often gives a metal weak moments that the real one lacks, so this one's may not be real."]}, "run_times": {"this_property": ["The learned potential PET-OMat, relaxations of a supercell with a vacancy (65 atoms, 7 defect positions): 86 s on 16 vCPUs (AMD EPYC).", "r²SCAN relaxation in a fixed cell, 8 runs (15 k-points, spin-polarised): from 4.2 min (65 atoms, 4 steps) to 16 min (65 atoms, 5 steps) on 16 vCPUs, summing to 61 min.", "r²SCAN single point, 14 runs (spin-polarised): from 52 s (22 atoms, 45 k-points) to 27 min (65 atoms, 120 k-points) on 16 vCPUs (AMD EPYC), summing to 2.8 h.", "Together these used 61 vCPU-hours.", "Its runs, timed or not, include those on the perfect crystal, but not any shared ones behind its element's energy."]}}